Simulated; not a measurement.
{"formula": "CaSnO3", "space_group": "Imma", "property": "spin–orbit splittings at the band edges", "method": {"name": "r²SCAN with spin–orbit coupling", "program": "dft", "known_error": "In our tests on 11 semiconductors with no atom heavier than tellurium, r²SCAN's split-off energies were typically 5% under the measured ones (in Carrier and Wei, arXiv:cond-mat/0403409), while its gaps are usually too narrow, and its spin splittings have had only one test against measurement (Sakano et al., arXiv:1205.3005)."}, "notes": ["The bands, and so the gap, were made self-consistent with spin–orbit coupling, with no atom moved.", "The crystal has an inversion, which with time reversal keeps every level twofold, so no band's spins are split.", "Coordinates of k are in the reciprocal axes of the conventional cell.", "The remaining notes are on the crystal's structure and ground state.", "The gap in r²SCAN is typically 20 to 30% too narrow, by our tests."], "values": {"r²SCAN_gap_without_the_coupling_eV": 3.04, "r²SCAN_gap_with_the_coupling_eV": 3.04, "valence_top_at": "zone-boundary point k = (0, 1, 0)", "conduction_bottom_at": "Γ", "valence_spin_splitting_meV": 0, "valence_spin_splitting_coefficient_α_eV_Å": 0, "conduction_spin_splitting_meV": 0, "conduction_spin_splitting_coefficient_α_eV_Å": 0}, "measured": ["Measured on CaSnO3 (perovskite, Pnma): optical gap 4.44 eV."], "structure": {"cell": {"a": 5.64, "b": 7.916, "c": 5.608}, "sites": [["Ca", "4e", 0, 0.25, 0.4782], ["Sn", "4a", 0, 0, 0], ["O", "4e", 0, 0.25, 0.8907], ["O", "8g", 0.25, 0.0618, 0.25]], "relaxed_in": "r²SCAN", "starting_structure": "a calculated one from the Open Quantum Materials Database"}, "ground_state": {"method": "r²SCAN", "program": "dft", "energy_above_hull_meV_per_atom": 30, "magnetic_order": "none"}, "notes_on_the_results": {"notes": ["Without the coupling, neither edge is a threefold level that lies clear of the other bands, so no split-off energy is given.", "The remaining notes are on the crystal's structure and ground state.", "The crystal lies 30 meV per atom above another structure of this formula, a measured one (COD 9015404) in space group Pnma."]}, "run_times": {"this_property": ["r²SCAN+SOC single point with band energies (10 atoms, 4×4×4 k-mesh, with a search for the band edges over many further k-points): 8 s on 16 vCPUs (AMD EPYC)."]}}